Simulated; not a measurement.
{"formula": "V3Pt", "space_group": "Pm-3n", "property": "electron–phonon coupling and superconductivity", "method": {"name": "An attempt at harmonic phonons and their coupling to the electrons by linear response in r²SCAN, without spin–orbit coupling, and then at the isotropic Eliashberg equations, with an assumed μ* of 0.13, the conventional value (arXiv:cond-mat/9604124), which we take at the phonons' root mean square energy", "program": "dft", "known_error": "In our tests on 39 superconductors it gave 0.3 to 5.5 times the measured transition temperature, and typically 1.3 times, on 20 its λ was typically 1.5 times the value inferred from experiment, and a few metals that hardly superconduct, or don't, got transitions of up to 12 K."}, "notes": ["In our test, V and two compounds of Ni got three to five times their measured transitions, and other crystals that are rich in V, Cr or Ni may too.", "The remaining notes are on the crystal's structure and ground state.", "r²SCAN can give a metal moments that are too large, or that the real one lacks, and can choose the wrong order."], "caution": "Some of these results are doubtful; see the notes after them.", "structure": {"cell": {"a": 4.794}, "sites": [["V", "6c", 0.25, 0, 0.5], ["Pt", "2a", 0, 0, 0]], "relaxed_in": "r²SCAN", "starting_structure": "a measured one from the Crystallography Open Database"}, "values": {"electron_phonon_coupling_lambda": null, "superconducting_temperature_K": null}, "measured": ["The measured superconducting critical temperature is 2.8 K (quoted by Levanyuk and Suris, Soviet Physics Uspekhi, 1967)."], "ground_state": {"method": "r²SCAN", "program": "dft", "energy_above_hull_meV_per_atom": 0, "magnetic_order": "antiferromagnetic"}, "notes_on_the_results": {"notes": ["No value is given. The ground state has moments, which a run in PBEsol didn't keep, and this calculation is of the crystal without them.", "The run's numbers follow all the same. They may be far off.", "The DFT code relaxed the crystal again in r²SCAN, where its volume is 0.7% smaller. Linear response gave its harmonic phonons and their coupling to the electrons, on a mesh that stands for a supercell 14 Å wide. The electrons' smearing of 0.4 eV, with which the phonons were calculated, can hide a weak charge-density wave. For the sums over the Fermi surface, the phonons and their coupling were interpolated onto a much denser mesh.", "Coupling: λ = 1.63, with 2.13 states per eV per atom at r²SCAN's Fermi level. The density of states is averaged over much less than 0.1 eV, and a mean over that range differs from it. The phonons that couple have a logarithmic mean of 22.8 meV and a root mean square of 25.2 meV, so λ⟨ω²⟩ = 1036 meV². That product goes inversely as the mass of the atoms that move, so it weighs light atoms most, and compares the strength of scattering only between crystals of like masses. The highest phonon is 38.7 meV.", "Phonons under 24.6 meV give half of λ. By wavevector, the 46% of the zone that couples most strongly gives half. The three lowest of the 24 branches give 11%. By the atoms that move, V gives 1.25 and Pt gives 0.38.", "Transition: the isotropic Eliashberg equations give 32.4 K with an assumed repulsion of μ* = 0.13 at the phonons' root mean square energy, 36.2 K with 0.10 and 28.7 K with 0.16. McMillan's formula gives 29.8 K, and Allen and Dynes's 33.1 K.", "The anisotropic equations, which let the gap vary over the Fermi surface as it can in a clean crystal, and follow the density of states away from the Fermi level, give 32.5 K. At a quarter of that temperature, the middle 90% of the states at the Fermi level have gaps of 5.89 to 7.18 meV, a spread of 20% of their mean.", "The coupling makes the electrons 1 + λ = 2.63 times as heavy, and with that their heat capacity over the temperature is γ = 52.92 mJ/(mol K²) per formula unit. The bands alone give a plasma energy of E = 3.0 eV and a Fermi speed of v = 0.15 × 10⁶ m/s, in the mean over directions. Without defects, the London penetration depth is then ħc√(1 + λ)/E = 108 nm. Mitrović's fit gives a superconducting gap of Δ = 6.23 meV for the isotropic transition, and so a coherence length of ħv/(πΔ(1 + λ)) = 1.87 nm.", "With an eighth of the points on the mesh for the Fermi surface, λ comes out within 1%, and the transition within 0.1 K. The density of states on the mesh for the Fermi surface is 4% above the converged one, so λ is probably about as much too high. The figure that is given for the states at the Fermi level is the converged one, and not the mesh's. The phonons' own mesh wasn't refined. The phonons were calculated directly at none of the wavevectors that would double the primitive cell, so an instability there could be missed.", "Its λ is over 1.3, and one so large is often overstated. In our test, three compounds with one got about two to four times the λ that measurements give. The Fermi level lies on a narrow peak, where the density of states is 72% above its mean over about 0.2 eV either way. The smeared phonons don't feel that peak, and scattering would wash it out, so λ may be too high. Spin fluctuations are left out, and if they are strong here they would lower the transition, or remove it. Spin–orbit coupling is left out, which may matter with Pt."]}, "run_times": {"this_property": ["r²SCAN single point, 2 runs (8 atoms): 4 s (5×5×5 k-mesh) and 7 s (864 k-points) on 4 vCPUs (AMD EPYC).", "r²SCAN relaxation (8 atoms, 500 k-points, 5 steps): 9 s on 4 vCPUs (AMD EPYC).", "r²SCAN DFPT electron–phonon coupling with its ground state, Boltzmann resistivity and Eliashberg equations (8 atoms, 6×6×6 k-mesh, 3×3×3 q-mesh, 18×18×18 fine k- and q-mesh): 6.8 min on 16 vCPUs (AMD EPYC).", "Together these used 1.8 vCPU-hours."]}}